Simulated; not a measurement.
{"formula": "Mg3(PO4)2", "space_group": "P2_1/c", "property": "surface energy and band edges", "of": {"face": "(0 0 1)", "termination": "half a plane of Mg, with O at 0.44 Å beneath it as cut"}, "method": {"name": "r²SCAN on a slab, with HSE06 for the band edges that are marked so", "program": "dft", "known_error": "In our tests on ten faces, ionisation energies were on average 0.4 eV off in HSE06 and 0.8 in r²SCAN, and up to 1.1 and 1.7 too low (MgO), and seven faces' affinities 0.3 and 0.4 eV off on average, and up to 0.9 and 1.2; the surface energy is untested."}, "notes": ["The band edges are the crystal's own, and leave out the face's states in the gap.", "The cut leaves half of one plane on each side, and a face that ends in a whole plane can have very different values.", "The cut breaks 12.0 Mg–O (2.00 to 2.16 Å) bonds per nm², for the two new faces together.", "The slab is bare and stoichiometric. A learned potential (PET-OMat) chose its cut and starting positions, from which r²SCAN relaxed it, with its middle held. A reconstruction may have been missed.", "The remaining notes are on the crystal's structure and ground state.", "The gap in r²SCAN is typically 20 to 30% too narrow, by our tests."], "structure": {"cell": {"a": 5.085, "b": 8.208, "c": 8.847, "beta": 120.93}, "sites": [["Mg", "2a", 0, 0, 0], ["Mg", "4e", 0.0119, 0.1435, 0.6077], ["P", "4e", 0.3364, 0.6952, 0.3011], ["O", "4e", 0.1825, 0.6354, 0.7395], ["O", "4e", 0.1922, 0.5753, 0.145], ["O", "4e", 0.26, 0.6449, 0.4417], ["O", "4e", 0.3172, 0.1988, 0.1233]], "relaxed_in": "r²SCAN", "starting_structure": "a measured one from the Crystallography Open Database", "slab": {"atoms": 156, "thickness_A": 22.8, "surface_cell": {"a": 8.21, "b": 10.17, "gamma": 90.0}}}, "values": {"surface_energy_J_per_m2": 0.96, "ionisation_energy_eV": 6.93, "electron_affinity_eV": 0.98, "ionisation_energy_hse06_eV": 7.79, "electron_affinity_hse06_eV": 0.66, "gap_at_face_eV": 4.24, "filled_surface_states_above_valence_top_eV": 0.87, "empty_surface_states_below_conduction_bottom_eV": 0.83, "tensile_surface_stress_averaged_over_directions_N_per_m": -1.1, "outer_atoms_move_out_from_slab_middle_A": {"Mg": -0.72}}, "ground_state": {"method": "r²SCAN", "program": "dft", "energy_above_hull_meV_per_atom": 0, "magnetic_order": "none"}, "run_times": {"this_property": ["The learned potential PET-OMat, first guess at the structure, which DFT may not use (26 atoms): 10 s on 4 vCPUs (AMD EPYC).", "The learned potential PET-OMat, screening and relaxations of candidate slabs, 4 runs: from 5.1 min (at most 128 atoms, 1 face) to 13 min (at most 200 atoms, 1 face) on 16 vCPUs, summing to 34 min.", "r²SCAN relaxation in a fixed cell, 6 runs (cell with vacuum): from 30 s (52 atoms, 8 k-points, 5 steps) to 98 s (156 atoms, 4 k-points, 6 steps) on 16 vCPUs (AMD EPYC), summing to 5.7 min.", "r²SCAN single point, 3 runs: from 25 s (26 atoms, 40 k-points) to 38 s (52 atoms, 24 k-points) on 4 vCPUs, summing to 97 s.", "r²SCAN single point, 9 runs: from 9 s (52 atoms, 18 k-points) to 57 s (156 atoms, 6 k-points, cell with vacuum) on 16 vCPUs (AMD EPYC), summing to 4.8 min.", "r²SCAN single point with band energies, 3 runs (cell with vacuum): from 78 s (78 atoms, 8 k-points, bands at 22 k-points) to 2.9 min (156 atoms, 6 k-points, bands at 17 k-points) on 16 vCPUs (AMD EPYC), summing to 6.4 min.", "r²SCAN single point with band energies, 2 runs (26 atoms, bands at 1 k-point): 9 s (20 k-points) and 15 s (24 k-points) on 4 vCPUs (AMD EPYC).", "HSE06 single point with band energies (26 atoms, 20 k-points, bands at 2 k-points): 23 s on 16 vCPUs (AMD EPYC).", "HSE06 single point (52 atoms, 6 k-points, cell with vacuum): 19 min on 16 vCPUs (AMD EPYC).", "HSE06 single point, 2 runs (104 atoms, 4 k-points, cell with vacuum): 26 to 96 min each on 32 vCPUs (AMD EPYC).", "Together these used 84 vCPU-hours.", "These runs were for 3 cuts of its faces together."]}}